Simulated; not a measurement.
{"formula": "La3Mg7Zn4", "space_group": "C2/m", "property": "Bader charges", "method": {"name": "r²SCAN, with Bader's analysis of the density", "program": "our DFT code", "known_error": "In our tests on over 100 crystals, our DFT code's and VASP's mean charges of an element differed by 0.01 e in the median, and by about 0.3 e at most, in perchlorates, where our DFT code's match a calculation with all the electrons."}, "notes": ["Sites are numbered by element in the order of the structure's list, and are given only where an element's atoms differ by 0.05 e or more.", "A Bader charge is not an oxidation state: in a salt it's usually smaller, and in an alloy it also counts how the atoms share the space.", "Our own script averages the atoms' charges, and gives any maximum of the density on a bond between two like atoms of a non-metal or metalloid to those atoms.", "Electrons between the atoms, as in an electride, count as an atom's unless the density has a maximum there."], "caution": "The crystal's structure or ground state is in some doubt; see the notes after the results.", "values": {"mean_charges_e": {"La": 1.16, "Mg": 0.97, "Zn": -2.57}, "charges_of_unlike_sites_e": {"La1": 1.31, "La2": 1.09, "Mg1": 0.37, "Mg2": 1.0, "Mg3": 1.25, "Mg4": 0.95, "Zn1": -2.42, "Zn2": -2.71}, "mean_basin_volumes_Å3": {"La": 27.3, "Mg": 12.5, "Zn": 40.6}}, "structure": {"cell": {"a": 17.232, "b": 4.771, "c": 9.641, "beta": 123.09}, "sites": [["La", "2a", 0, 0, 0], ["La", "4i", 0.2997, 0, 0.2866], ["Mg", "2c", 0, 0, 0.5], ["Mg", "4i", 0.1598, 0, 0.4312], ["Mg", "4i", 0.3305, 0, 0.9751], ["Mg", "4i", 0.4945, 0, 0.693], ["Zn", "4i", 0.131, 0, 0.8477], ["Zn", "4i", 0.3431, 0, 0.7142]], "relaxed_in": "r²SCAN", "starting_structure": "a calculated one from the Alexandria database"}, "ground_state": {"method": "r²SCAN", "program": "our DFT code", "energy_above_hull_meV_per_atom": 35, "magnetic_order": "ferromagnetic", "kind_of_order_is_decided_in_this_method": false}, "notes_on_the_results": {"notes": ["The remaining notes are on the crystal's structure and ground state.", "The magnetic order is undecided, since no order with opposed spins was tried. DFT often gives a metal weak moments that the real one lacks, so this one's may not be real."]}, "run_times": {"this_property": ["Our DFT code, r²SCAN single point with Bader charges (14 atoms, 288 k-points, spin-polarised): 83 s on 16 vCPUs (AMD EPYC)."]}}